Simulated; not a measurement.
{"material": "rutile TiO₂ with 1 Sc for Ti and 1 interstitial Li in 8 formula units, in the lowest arrangement found, stress-free", "wanted": "its energy against competing phases", "series": ["rutile TiO₂ with 1 M for Ti and 1 interstitial Li in 8 formula units, in the lowest arrangement found, stress-free: M changes", "rutile TiO₂ with 1 Sc for Ti in 8 formula units, made neutral, in the lowest arrangement found, stress-free: what makes it neutral changes", "rutile TiO₂ with n times 1 Sc for Ti and 1 interstitial Li, in the lowest arrangement found, stress-free: the share changes"], "method": "Plane-wave PAW DFT in VASP 6.6.1 (a patched build, r10), at 0 K and without spin, in a neutral periodic cell, Ti₇ScLiO₁₆. It has a cutoff of 600 eV, mostly the GW potentials, a correction for Pulay stress, and 16 k-points, moved a quarter of a step off Γ. The learned potential PET-MAD relaxed all 3 distinct arrangements of the added and missing atoms. It then searched for distortions from 40 shaken starts, and PBEsol relaxed its lowest 2 minima and went on from the lowest. As the cell repeats, its added Sc and Li atoms form endless rows of sites under 4.7 Å apart. Each functional relaxed the atoms and the lattice itself, and went on downhill wherever a vibration at Γ was unstable, alone or with a strain, whose stiffness was taken from the learned potential. So only distortions with this cell's period were tried. Each other phase has its own search and relaxations, in a cell and on a k-mesh of its own. HSE06's energies are for the r²SCAN+rVV10 structures, as PBEsol's on a fine k-mesh plus the hybrid's change from it on a coarse one.", "definitions": "A formula unit is that of the undoped host, TiO₂, with its share of any added or missing atoms. Energies have no zero-point or thermal part, and no surfaces. A cell's framework is the bonds of the cations on Ti's sites, up to 1.3 times each one's mean length. The cell counts as its phase while it keeps most of the ideal framework's bonds, gains few others, and keeps roughly its shape, so it may be tilted, distorted, or rebuilt around a dopant. Coordinations are Hoppe's effective ones.", "known_errors": ["Against measurements, where the first method is judged by marks that were set beforehand.", "The enthalpy from undoped rutile to anatase, brookite and α-PbO₂-type TiO₂, in r²SCAN+rVV10, PBEsol, the LDA and HSE06: 3 changes are off by 169%, 287%, 240% and 305% of their mean size (mark 50%); the sign is right in 0, 0, 0 and 0 of 3 (mark 100%). That misses.", "Every method here puts undoped anatase, brookite and α-PbO₂-type TiO₂ below rutile, though all three are measured to lie above it.", "In four cases, finer k-meshes moved these energies by up to 1.5 meV per formula unit (6% of that difference), and HSE06's by up to 4 meV (1% of that one).", "A doped cell is one arrangement, and not an average over them. So the arrangement, and the cell's shape, can decide the sign of a change, and of a trend with the share.", "The learned potential slightly favours polar forms. Of the first 135 cells that were searched again from another seed, two ended lower, by 1 and 4 meV per formula unit. "], "the anatase phase's energy over the rutile one's, in meV per formula unit": {"r²SCAN+rVV10": -30.8, "PBEsol": -81.4, "LDA": -59.5, "HSE06": -105.3, "methods_agree_on_the_sign": "yes"}, "changes": {"from": "rutile TiO₂, stress-free", "the anatase phase's energy over the rutile one's, in meV per formula unit": {"r²SCAN+rVV10": -26.5, "PBEsol": -18.6, "LDA": -24.9, "HSE06": -14.0, "methods_agree_on_the_sign": "yes"}}, "each_phase_in_r²SCAN+rVV10": {"rutile": {"space_group": "P1", "a_b_c_A": [4.6, 4.736, 2.964], "volume_per_formula_unit_A3": 32.28, "mean_bond_A_and_coordination": {"Ti": [1.945, 5.6], "Sc": [2.088, 6.0], "Li": [1.937, 5.0]}, "framework's_bonds": {"ideal": 48, "lost": 0, "new": 0}, "largest_shift_from_an_ideal_site_A": 0.28, "HSE06_gap_eV": 3.72}, "anatase": {"space_group": "P1", "a_b_c_A": [3.82, 3.851, 9.491], "volume_per_formula_unit_A3": 34.91, "mean_bond_A_and_coordination": {"Ti": [1.949, 5.9], "Sc": [2.065, 5.9], "Li": [1.958, 4.7]}, "framework's_bonds": {"ideal": 48, "lost": 0, "new": 0}, "largest_shift_from_an_ideal_site_A": 0.4, "HSE06_gap_eV": 3.35}}, "run_times": ["a search with the learned potential PET-MAD, 2 runs (25 atoms): 113 to 138 s each on 16 vCPUs (AMD EPYC).", "PBEsol relaxation in VASP, 7 runs (25 atoms): 132 to 551 s each on 16 vCPUs (AMD EPYC, Intel Xeon).", "PBEsol forces on displaced atoms in VASP, 18 runs (25 atoms): 740 to 1,558 s each on 16 vCPUs (AMD EPYC, Intel Xeon).", "r²SCAN+rVV10 relaxation in VASP, 4 runs (25 atoms): 444 to 1,354 s each on 16 vCPUs (AMD EPYC, Intel Xeon).", "PBEsol permittivity and Born charges by perturbation theory in VASP, 3 runs (25 atoms): 654 to 1,222 s each on 16 vCPUs (AMD EPYC, Intel Xeon).", "r²SCAN+rVV10 forces on displaced atoms in VASP, 13 runs (25 atoms): 498 to 1,050 s each on 16 vCPUs (AMD EPYC, Intel Xeon).", "r²SCAN+rVV10 relaxation under constant forces in VASP, 6 runs (25 atoms): 1,284 to 1,764 s each on 16 vCPUs (AMD EPYC).", "r²SCAN+rVV10 levels on a fine mesh in VASP (25 atoms): 692 s on 16 vCPUs (AMD EPYC).", "PBEsol relaxation under constant forces in VASP, 2 runs (25 atoms): 472 to 522 s each on 16 vCPUs (AMD EPYC).", "PBEsol levels on a fine mesh in VASP, 3 runs (25 atoms): 227 to 385 s each on 16 vCPUs (AMD EPYC).", "LDA relaxation in VASP, 2 runs (25 atoms): 324 to 693 s each on 16 vCPUs (AMD EPYC, Intel Xeon).", "LDA forces on displaced atoms in VASP, 4 runs (25 atoms): 411 to 798 s each on 16 vCPUs (AMD EPYC, Intel Xeon).", "LDA permittivity and Born charges by perturbation theory in VASP (25 atoms): 900 s on 16 vCPUs (Intel Xeon).", "LDA relaxation under constant forces in VASP (25 atoms): 538 s on 16 vCPUs (AMD EPYC).", "LDA levels on a fine mesh in VASP (25 atoms): 347 s on 16 vCPUs (Intel Xeon).", "HSE06 single point in VASP, 2 runs (25 atoms): 585 to 608 s each on 32 vCPUs (AMD EPYC).", "dielectric-dependent hybrid single point in VASP (25 atoms): 717 s on 32 vCPUs (AMD EPYC)."]}